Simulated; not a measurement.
{"formula": "SnTe3O8", "space_group": "Ia-3", "property": "lattice thermal conductivity", "of": {"temperature_K": 300}, "method": {"name": "the phonons' Boltzmann equation by relaxation times, with three-phonon and isotope scattering, and wave-like tunnelling between branches, on forces from r²SCAN", "program": "The DFT code and phono3py 4.13, with our own scripts for the force constants", "known_error": "In our tests near 300 K, some in PBEsol, crystals that were too anharmonic for this method or had imaginary modes came out at 0.3 to 4 times the measured value."}, "notes": ["An element's sites are numbered in the order in which the structure lists them.", "The values leave out spin–orbit coupling.", "The remaining notes are on the crystal's structure and ground state.", "The gap in r²SCAN is typically 20 to 30% too narrow, by our tests."], "caution": "Some of these results are doubtful; see the notes after them.", "values": {"conductivity_W_per_m_K": null}, "structure": {"cell": {"a": 11.256}, "sites": [["Sn", "8a", 0, 0, 0], ["Te", "24d", 0.2024, 0, 0.25], ["O", "16c", 0.1662, 0.1662, 0.1662], ["O", "48e", 0.0674, 0.1391, 0.5966]], "relaxed_in": "r²SCAN", "starting_structure": "a measured one from the Crystallography Open Database"}, "ground_state": {"method": "r²SCAN", "program": "dft", "energy_above_hull_meV_per_atom": 0, "magnetic_order": "none"}, "notes_on_the_results": {"notes": ["The conductivity isn't settled, since the fitted force constants give imaginary phonons, among them one of 19i cm⁻¹ at H (in the Brillouin zone of Ia-3), with 98% of its kinetic energy on O (98% on O2), so the crystal may be unstable at 0 K in this method, though the error from the fit or the k-points can be as large in a soft mode.", "With the imaginary modes simply left out, phono3py gives 1.1 W/(m K) at 300 K, as a mean over directions. That is by relaxation times and tunnelling, and without four-phonon scattering. It may be far off, and counts as no value. In our test in DFT, five real crystals with modes of up to 110i cm⁻¹ came out at 0.3 to 1.9 times their measured conductivities.", "Its harmonic spectrum, by frozen waves, leaves it unsettled whether any mode is imaginary. The lowest came out at 10i cm⁻¹ at H."]}, "run_times": {"this_property": ["Drawing of randomly displaced supercells: 5 s on 4 vCPUs (AMD EPYC).", "r²SCAN single point, 34 runs: from 19 s (240 atoms, 1 k-point) to 1.7 min (240 atoms, 4 k-points) on 16 vCPUs, summing to 28 min.", "r²SCAN DFPT permittivity and Born charges with their ground state (48 atoms, 3×3×3 k-mesh, further k-points of its own for the field's response): 49 s on 16 vCPUs (AMD EPYC).", "phono3py, harmonic phonons, after a fit of force constants to given forces (48 atoms, 125 q-points): 2.1 min on 16 vCPUs (AMD EPYC).", "phono3py, phonon Boltzmann transport by relaxation times with three-phonon scattering, after a fit of force constants to given forces (48 atoms, 125 q-points): 5.0 min on 16 vCPUs (AMD EPYC).", "Together these used 9.6 vCPU-hours."]}}